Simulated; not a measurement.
{"formula": "ErOs2Si2", "space_group": "I4/mmm", "property": "orbital make-up of the electronic states", "method": {"name": "r²SCAN, with Löwdin's projections of the states", "program": "our DFT code", "known_error": "In our tests on 61 crystals, our DFT code and VASP agreed within 0.05 eV on a centre and 1 point on a share nine times in ten, but another choice of orbitals often changes a share by 10 to 60% of itself, and typically moves a centre by 0.1 eV, or by 0.3 for an early metal's d and 0.7 for a metal's p."}, "notes": ["Our DFT code projects the states on free atoms' orbitals, made orthogonal by Löwdin's method, and our own script averages over energy, so counts and shares are approximate.", "A shell's centre is the mean energy of the middle 80% of its filled states, over all its element's atoms, and its marks are the means around their 10% and 90% points. Its count includes its share of the bonds, so a formally empty shell has one too.", "Energies are from the Fermi level, and states are counted down to −12 eV, or −17 for Er 5d and Si 3p. A shell may have gaps between its marks, so its centre is a mean and needn't be a level. Weight in a distant band can pull a mark far out, and the centre too.", "Densities of states are of both spins, and are converged to about 5%, except beside narrow peaks and in dips. Those at the Fermi level are averaged over about 0.1 eV, so beside a steep edge they take in its tail.", "The rest of the states lies in shells that aren't named, such as most elements' outer s, or in no orbital, as between the atoms. Most metals' empty p shells aren't projected on, so their neighbours' counts and shares take in part of that weight.", "The d shell of Er is wide enough to take in part of the neighbours' states, so its weight in the filled states and at the Fermi level can be too high.", "These states are calculated without spin–orbit coupling, which would split Os 5d.", "The remaining notes are on the crystal's structure and ground state.", "Er is calculated as trivalent, with its 4f electrons held in the core, so their moment and levels are left out. Its PAW file is pslibrary's, regenerated with an added f projector that was set by agreement with VASP.", "The ground state's values with spin–orbit coupling are our DFT code's without it, plus the changes that VASP finds in r²SCAN, since our DFT code can't add it with our PAW files that hold 4f electrons in the core."], "structure": {"cell": {"a": 4.151, "c": 9.541}, "sites": [["Er", "2a", 0, 0, 0], ["Os", "4d", 0, 0.5, 0.25], ["Si", "4e", 0, 0, 0.3718]], "relaxed_in": "r²SCAN", "starting_structure": "a measured one from the Crystallography Open Database"}, "values": {"filled_shells": {"Er 5d": {"electrons_per_atom": 2.0, "centre_eV": -2.98, "lower_mark_eV": -8.1, "upper_mark_eV": -0.3}, "Os 5d": {"electrons_per_atom": 7.3, "centre_eV": -2.72, "lower_mark_eV": -5.6, "upper_mark_eV": -0.7}, "Si 3p": {"electrons_per_atom": 2.8, "centre_eV": -4.07, "lower_mark_eV": -6.9, "upper_mark_eV": -1.5}}, "states_at_the_fermi_level_per_eV_per_atom": 0.52, "mean_states_per_eV_per_atom_in_ranges_from_the_fermi_level": {"−1.5 to 0 eV": 0.74, "−0.3 to 0 eV": 0.68, "0 to 0.3 eV": 0.44, "0 to 1.5 eV": 0.31}, "shares_at_the_fermi_level_percent": {"Os 5d": 54, "Er 5d": 22, "Si 3p": 11, "the rest": 12}, "states_at_the_fermi_level_per_eV_per_atom_of_its_element": {"Er 5d": 0.57, "Os 5d": 0.7, "Si 3p": 0.14}}, "ground_state": {"method": "r²SCAN", "program": "our DFT code", "energy_above_hull_meV_per_atom": 0, "magnetic_order_without_4f_moments": "none"}, "notes_on_the_results": {"notes": ["Within 1.5 eV of the Fermi level the density of states, per eV and atom and averaged over about 0.1 eV, is highest (0.96) at −1.35 eV. It stays above half of that from −2.83 to +0.08 eV, which reaches beyond those 1.5 eV. Within 1.5 eV of the Fermi level it is lowest (0.23) at +1.00 eV."]}, "run_times": {"this_property": ["Our DFT code, r²SCAN single point with density of states (5 atoms, 9×9×9 k-mesh, 17×17×17 k-mesh for the density of states): 22 s on 4 vCPUs (AMD EPYC)."]}}